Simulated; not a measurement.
{"formula": "Dy2ZnS4", "space_group": "Pnma", "property": "point defect", "of": {"defect": "S vacancy", "site": ["S", "8d", 0.1681, 0.5154, 0.2454]}, "method": {"name": "r²SCAN supercell at one k-point, searched from several starting structures in PBEsol, corrected for its size, and set against HSE06's band edges", "program": "VASP 6.6.1, with our DFT code for the band edges and the permittivity, and pydefect 0.10.1 for the correction", "known_error": "Seven anion vacancies' levels were 0.6 eV from measured ones on average; formation energies were 0.5 eV off for Schottky and Frenkel pairs, nearly all in halides, and a like calculation of neutral oxygen vacancies was 0.8 eV off."}, "notes": ["Aligned by the mean electrostatic potential, HSE06's valence-band top lies 0.38 eV below r²SCAN's, and its conduction-band bottom 0.19 eV above r²SCAN's, whose gap is 2.75 eV with the supercell's settings. The 4f electrons of Dy are held in the core, so any band edge, level or trapping that they would bring is left out. Unless it is said below, a deep level stays put while those edges move, so its depth changes by that edge's shift.", "The remaining notes are on the crystal's structure and ground state.", "Dy is calculated as trivalent, with its 4f electrons held in the core, so their moment and levels are left out. Its PAW file is pslibrary's, regenerated with an added f projector that was set by agreement with VASP.", "The gap in r²SCAN is usually too narrow, but the 4f levels that are left out, above all Pr's and Tb's, can really lie inside a wide gap, and make the real one narrower still."], "caution": "Some of these results are doubtful; see the notes after them.", "values": {"host_band_gap_eV": 3.32, "stable_charges": [2, 0], "further_charges_may_be_stable": true, "transition_levels": [{"charges": "+2/0", "above_valence_band_eV": 1.99, "below_conduction_band_eV": 1.33}], "formation_energy_with_fermi_level_at_valence_band_top_eV": {"+2": -1.82, "+1": 0.31, "0": 2.16}, "formation_energy_with_fermi_level_in_mid_gap_eV": 1.5, "growth_for_these_energies": {"favours_the_defect": "most", "chemical_potentials_from_elements_at_0_K_eV": {"S": -1.96}, "in_equilibrium_with": ["the phases into which the crystal would decompose, in its place", "elemental Zn", "solid ZnS from the Materials Project"]}, "opposite_growth": {"chemical_potentials_from_elements_at_0_K_eV": {"S": -0.04}, "in_equilibrium_with": ["the phases into which the crystal would decompose, in its place", "solid Dy₂S₃ (structure by analogy)", "solid Dy₆S₁₁ (structure by analogy)"], "adds_to_formation_energy_eV": 1.92}, "capture_of_a_carrier": {"charge_before": 0, "captures": "hole", "zero_phonon_line_eV": 1.86, "relaxation_energy_eV": 1.09, "mean_phonon_energy_meV": 20, "huang_rhys_factor": 55.3, "classical_barrier_to_nonradiative_capture_eV": 0.13, "emission_peak_if_radiative_eV": 0.77, "emission_width_at_300_K_eV": 0.57}}, "structure": {"cell": {"a": 13.49, "b": 7.879, "c": 6.301}, "sites": [["Dy", "4a", 0, 0, 0], ["Dy", "4c", 0.2336, 0.25, 0.4939], ["Zn", "4c", 0.4081, 0.25, 0.911], ["S", "4c", 0.069, 0.25, 0.7419], ["S", "4c", 0.4098, 0.25, 0.2731], ["S", "8d", 0.1681, 0.5154, 0.2454]], "relaxed_in": "r²SCAN", "starting_structure": "a calculated one from the Materials Project"}, "ground_state": {"method": "r²SCAN", "program": "our DFT code", "energy_above_hull_meV_per_atom": 19, "magnetic_order_without_4f_moments": "none"}, "notes_on_the_results": {"notes": ["Charges from +2 to 0 were calculated, in a supercell of 56 atoms whose images lie 10.1 Å apart. There, at one mean-value k-point, away from Γ, VASP relaxed eight defect structures with PBEsol, and then, with r²SCAN, the best at each charge that the defect held. A relaxation stops, often at its first step in the second functional, once it is predicted to gain under 4 meV more in the first or 8 meV in the second, and that gain is counted. One that runs out of steps may have up to 50 meV left. The size correction (after Kumagai and Oba) uses a static permittivity of 12.2 to 14.8 by axis. Of three sites it is on the one that is lowest at a charge of +2, by 0.17 and 0.66 eV in PBEsol. Its other charges were started only there, and on another site its levels may differ.", "The level (+2/0) takes more than one electron at once (negative U), and there the charge +1 lies 0.14 eV higher.", "At a charge of +2, its nearest Zn (at first 2.36 Å away) moves about 0.7 Å outwards, and its 3 nearest Dy (at first 2.76 Å away) move about 0.35 Å outwards. At a charge of 0, its nearest Zn (at first 2.36 Å away) moves about 0.75 Å inwards, and its 3 nearest Dy (at first 2.76 Å away) move about 0.05 Å outwards.", "These energies put the crystal 19 meV per atom above its competing phases of other formulas, which is within the functional's error, so it is taken as level with them, which narrows the chemical potentials' range or fixes them.", "At a charge of 0 the defect can capture a hole from the valence-band top, which frees 1.86 eV. The atoms then move, by 7.3 amu^½ Å in mass-weighted distance, and give 1.09 eV to phonons, so the emission peaks at 0.77 eV. Of that relaxation, 0.18 eV is the correction for the cell's size, mostly for the ions' polarisation beyond it. The motion and its forces are only those within the cell. By the forces that set off that motion, the phonons' mean energy is 20 meV, and so the Huang–Rhys factor is 55. That makes the band 0.35 eV wide at half its height in the cold, and 0.57 eV at 300 K. The two states' parabolas cross 0.13 eV up, which is the classical barrier to capture without light. Any error in HSE06's gap passes into these energies. This capture is at the level (+1/0), 1.86 eV above the valence-band top and 1.46 eV below the conduction-band bottom. That isn't among the levels above, since the state at a charge of +1 misses being stable by 0.14 eV where it comes nearest. In that state, with one unpaired electron and 56% of the atoms' spin on one Zn and two Dy, its nearest Zn (at first 2.36 Å away) moves about 0.05 Å inwards, and its 3 nearest Dy (at first 2.76 Å away) move about 0.15 Å outwards. Stiff modes rule the phonons' mean energy, so the Huang–Rhys factor is a lower bound. In our tests in GaN, this method's emission peaks were 0.15 to 0.9 eV too low.", "No run was made at a negative charge, since the search stops where PBEsol shows no level of the defect's own for more electrons, so such a state isn't ruled out.", "With the Fermi level less than 0.91 eV above the valence-band top its energy is below zero, so it would form until it had pushed the Fermi level back.", "HSE06 often makes so wide a gap too narrow, by a few tenths of an eV or, in the widest, by over 2 eV, so levels may lie further from one edge or both than is given, and one just inside the true gap may be missed. The edges' error also passes into the formation energies of charged states, and of those with a shallow or localised carrier.", "The remaining notes are on the crystal's structure and ground state.", "Learned potentials relaxed some other structures of this formula and put them higher, and DFT didn't calculate them, so one may still be lower."]}, "run_times": {"this_property": ["Our DFT code, r²SCAN single point (28 atoms, 18 k-points): 33 s on 4 vCPUs (Intel Xeon).", "Our DFT code, HSE06 single point (28 atoms, 18 k-points): 2.7 min on 32 vCPUs (Intel Xeon).", "Our DFT code, r²SCAN single point with band energies (28 atoms, 32 k-points, bands at 4 k-points): 10 s on 16 vCPUs (AMD EPYC).", "Our DFT code, r²SCAN DFPT Γ-point phonons, permittivity and Born charges with their ground state (28 atoms, 24 k-points, 192-point k-mesh for the field's response in a reduced basis): 13 min on 16 vCPUs (AMD EPYC).", "pydefect, finite-size charge corrections, 10 runs: 2 to 3 s each on 4 vCPUs (AMD EPYC), summing to 24 s.", "Its runs, timed or not, include those on the perfect crystal, and any on an element, but not those behind its hull of competing phases."]}}